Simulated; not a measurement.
{"property": "core-level binding energies and their shifts (XPS)", "surface": "bare Co(0001)", "species": "pyrrole (pyrrole), adsorbed whole. Its N is bonded to 1 Co of the surface; 4 of its C are each bonded to 1 Co of the surface.", "structure_from": "r²SCAN+rVV10 in our DFT code relaxed it, after a search with a learned potential. It's the lowest structure found in which the adsorbate stays whole, and its reactions, which may lead lower, weren't searched for. In that functional it lies at -1.41 eV from the clean slab and the free adsorbate.", "series": ["Core levels after adsorption of aromatic rings on bare Co(0001), changing the ring", "Core levels after adsorption of pyrrole on the close-packed faces of bare metals, changing the metal", "Core levels after adsorption of pyrrole on the metals, nitrides and oxides that meet in selective deposition, changing the surface"], "slab": "The slab was cut from the bulk crystal, with 4 atomic layers. The lowest 2 are held at the bulk's places. Here its cell has 64 Co, 4 C, N and 5 H in all, on 0.84 nm², which makes 1.19 of the added species per nm².", "definition": "A binding energy is the energy that takes one electron out of that atom's core shell, with the other electrons relaxed and the nuclei held, as in the main line of an X-ray photoelectron spectrum (XPS). It counts from the Fermi level. For a shift from a gas, the clean face's work function is added. A shift is this line less the other, so that a positive one is a higher binding energy. Its initial-state part is the change in the depth of the shell's Kohn–Sham level without a hole, and its final-state part is the rest, which is negative where the hole is better screened. Satellites, multiplets and vibrations are left out.", "method": "Plane-wave PAW DFT in VASP 6.6.1, in r²SCAN, RPBE and PBEsol, all on that one structure, with a cutoff of 450 eV, real-space projectors, Gaussian smearing of 0.15 eV, a shifted 3×3 mesh, and the Coulomb kernel cut off across the vacuum. The PAW files are Co, C, N_GW and H. Each energy is the difference of two self-consistent total energies, with and without the hole (ΔSCF). The hole is spherical and has no spin, and the rest of the core is frozen. The runs are spin-polarised, with a free moment. The electron goes to the Fermi level. Our own classical correction, for a charge and its mirror image with the calculated dipole, takes out the repulsion of the hole's periodic images. Charges are Bader's, from critic2, and count the hole's own. They're only a rough guide to a shift, since a hole makes its atom's basin swell, and the border between two atoms of one element moves easily. So a species' gain of Bader electrons overstates what the hole draws from the slab, most of all where its atom is bonded to the surface. A bond here is a distance within about 0.4 Å of the sum of two covalent radii.", "scale": "The calculation gives only differences, so each functional is made to match one measured line of each element, which no shift depends on: N 1s at 405.52 eV in NH3 gas (as given by Jana and Herbert, 2023); C 1s at 290.84 eV in CH4 gas (as given by Wang and Chong, 2025); Co 2p3/2 at 778.06 eV from the Fermi level in CoTe₂ (as given by Shelke et al., 2025).", "known_errors": "Our lab check was on faces of metals, clean and with atoms or small molecules. r²SCAN missed 19 measured shifts of the substrate's own top atoms by 0.07 eV on average, or 20% of their mean size (RPBE by 0.06 eV and PBEsol by 0.06 eV), and by 0.1 at most, and had the right sign in 15 of the 15 of 0.2 eV or more. It missed 34 binding energies by 0.20 eV on average, or 0.05% (RPBE by 0.26 eV and PBEsol by 0.27 eV), and by 0.7 at most. In a change of those from one species or surface to another it missed by 0.29 eV, or 23% of the changes' mean size. That met our own marks. It had no case like this one, with such a species on this sort of substrate, so these values' errors may be larger. The scale of Co is set in a metallic crystal, and carries over to other materials less well. On such scales r²SCAN's binding energies of gases were off from measurements by -0.1 to +0.1 eV for Sn, -1.2 to -0.3 eV for Ti, -1.1 to -0.3 eV for Cr, +0.3 to +0.4 eV for Fe and +0.2 to +0.9 eV for Co (at most 0.3%), and no other element was tested. A distance between such a line and another element's has that error too, and shifts between like compounds should be surer. On the molecules by which we chose the PAW files, r²SCAN's shifts differed on average from those of all-electron PySCF, whose whole core relaxes, by 0.04 eV for N (1%; 8 molecules; 0.02 eV in the final-state part alone), 0.05 eV for C (1%; 10 molecules; 0.03 eV in the final-state part alone) and 0.04 eV for Co (5%; 2 molecules; 0.17 eV in the final-state part alone). In tests on Al, Cu or Ru, a line moved by 0.02 eV on average and 0.07 at most with the holes twice as far apart, at the same coverage (6 holes, in PBEsol); by 0.01 eV on average and 0.02 at most with a finer k-mesh (6 holes, in PBEsol); by 0.04 eV on average and 0.14 at most with a cutoff of 600 eV and exact projectors (6 holes, in r²SCAN). At the top of a tall species the holes' distance moved one by 0.11 eV. No thicker slab of a metal was tested. No shift of a surface species from a free molecule was checked against measurements, and such a one also has the error of the face's vacuum level. The lines are for this coverage, and include the field of the species in the other cells. In three PBEsol tests outside metals, a quarter of the coverage moved a line by 0.14 to 0.37 eV, or 14 to 27% of the species' change to the vacuum level. A line also depends on its structure: bonds 0.02 Å shorter moved one molecule's Hf 4f by 0.22 eV.", "substrate": {"about": "Its own lines are of a hole in a supercell of 36 atoms of the bulk crystal, at the slab's calculated lattice. The scales' crystals have lattices of their own, so even a pure metal's line can differ a little from the one that sets its scale.", "binding_energy_eV": {"Co 2p3/2": {"r²SCAN": 778.42, "RPBE": 778.29, "PBEsol": 778.35}}, "clean_face's_work_function_eV": {"r²SCAN": 5.01, "RPBE": 4.78, "PBEsol": 5.1}, "work_function_with_the_species_in_r²SCAN_eV": 3.47}, "lines": [{"line": "N 1s", "atom": "N1", "which_is": "N in pyrrole, bonded to H and 2 C, and to Co of the surface", "atoms_like_it_with_itself": 1, "bond_lengths_ang": {"H": [1.01], "C": [1.44, 1.44], "surface Co": [2.02]}, "height_over_the_clean_face's_outermost_heavy_atom_ang": 2.0, "binding_energy_eV": {"r²SCAN": 400.04, "RPBE": 400.09, "PBEsol": 400.18}, "shifts": [{"from": "free pyrrole's N bonded to H and 2 C", "eV": {"r²SCAN": -1.12, "RPBE": -1.21, "PBEsol": -0.96}, "initial-state_part_in_r²SCAN_eV": 1.98, "final-state_part_in_r²SCAN_eV": -3.1}], "in_r²SCAN": {"bader_charge_without_and_with_the_hole_e": [-1.23, -1.24], "species'_gain_of_bader_electrons_with_the_hole": 0.76, "correction_for_the_hole's_images_already_included_eV": -0.01}}, {"line": "C 1s", "atom": "C2", "which_is": "C in pyrrole, bonded to H, C and N, and to Co of the surface", "atoms_like_it_with_itself": 2, "bond_lengths_ang": {"H": [1.08], "C": [1.43], "N": [1.44], "surface Co": [2.08]}, "height_over_the_clean_face's_outermost_heavy_atom_ang": 2.0, "binding_energy_eV": {"r²SCAN": 285.28, "RPBE": 285.32, "PBEsol": 285.42}, "shifts": [{"from": "free pyrrole's C bonded to H, N and C", "eV": {"r²SCAN": -0.47, "RPBE": -0.57, "PBEsol": -0.32}, "initial-state_part_in_r²SCAN_eV": 2.65, "final-state_part_in_r²SCAN_eV": -3.12}], "in_r²SCAN": {"bader_charge_without_and_with_the_hole_e": [0.14, -0.84], "species'_gain_of_bader_electrons_with_the_hole": 0.84, "correction_for_the_hole's_images_already_included_eV": -0.01}}, {"line": "C 1s", "atom": "C3", "which_is": "C in pyrrole, bonded to H and 2 C, and to Co of the surface", "atoms_like_it_with_itself": 2, "bond_lengths_ang": {"H": [1.08], "C": [1.43, 1.46], "surface Co": [2.08]}, "height_over_the_clean_face's_outermost_heavy_atom_ang": 2.1, "binding_energy_eV": {"r²SCAN": 284.39, "RPBE": 284.44, "PBEsol": 284.53}, "shifts": [{"from": "free pyrrole's C bonded to H and 2 C", "eV": {"r²SCAN": -0.48, "RPBE": -0.59, "PBEsol": -0.35}, "initial-state_part_in_r²SCAN_eV": 2.71, "final-state_part_in_r²SCAN_eV": -3.19}], "in_r²SCAN": {"bader_charge_without_and_with_the_hole_e": [-0.11, -1.2], "species'_gain_of_bader_electrons_with_the_hole": 0.83, "correction_for_the_hole's_images_already_included_eV": -0.01}}, {"line": "Co 2p3/2", "atom": "Co4", "which_is": "surface Co bonded to 9 Co, and to 2 C of the species", "atoms_like_it_with_itself": 2, "bond_lengths_ang": {"Co": "2.42 to 2.61", "species C": [2.08, 2.08]}, "height_over_the_clean_face's_outermost_heavy_atom_ang": 0.1, "doubt": "The atom has a moment, so its measured line is split by the hole's spin, and this is only about the mean of those parts.", "binding_energy_eV": {"r²SCAN": 778.35, "RPBE": 778.24, "PBEsol": 778.29}, "shifts": [{"from": "the substrate's own line", "eV": {"r²SCAN": -0.06, "RPBE": -0.05, "PBEsol": -0.06}, "initial-state_part_in_r²SCAN_eV": -0.26, "final-state_part_in_r²SCAN_eV": 0.2}], "in_r²SCAN": {"bader_charge_without_and_with_the_hole_e": [0.06, -0.02], "moment_without_and_with_the_hole_muB": [1.46, 0.34], "correction_for_the_hole's_images_already_included_eV": 0.0}}, {"line": "Co 2p3/2", "atom": "Co5", "which_is": "surface Co bonded to 9 Co, and to N of the species", "atoms_like_it_with_itself": 1, "bond_lengths_ang": {"Co": "2.41 to 2.55", "species N": [2.02]}, "height_over_the_clean_face's_outermost_heavy_atom_ang": 0.0, "doubt": "The atom has a moment, so its measured line is split by the hole's spin, and this is only about the mean of those parts.", "binding_energy_eV": {"r²SCAN": 778.39, "RPBE": 778.18, "PBEsol": 778.23}, "shifts": [{"from": "the substrate's own line", "eV": {"r²SCAN": -0.03, "RPBE": -0.12, "PBEsol": -0.12}, "initial-state_part_in_r²SCAN_eV": -0.05, "final-state_part_in_r²SCAN_eV": 0.02}], "in_r²SCAN": {"bader_charge_without_and_with_the_hole_e": [0.17, 0.04], "moment_without_and_with_the_hole_muB": [1.77, 0.47], "correction_for_the_hole's_images_already_included_eV": 0.0}}], "agreement_of_the_functionals": {"shifts_whose_sign_they_agree_on": 3, "shifts_whose_sign_they_disagree_on": 0, "other_shifts_within_0.1_eV_of_zero_in_one_or_more": 2, "their_mean_span": "0.17 eV, or 40% of the shifts' mean size"}, "clean_face's_top_atoms'_binding_energies_in_r²SCAN_eV": ["Co bonded to 9 Co, 0.0 Å deep: 778.28", "Co bonded to 12 Co, 1.9 Å deep: 778.47"], "structure": {"about": "In Å, with z along the outward normal. The atoms with lines are numbered, and the rest of the species and the slab's nearest atoms follow.", "cell_ang": [[9.853, 0.0, 0.0], [-4.927, 8.533, 0.0], [0.0, 0.0, 19.0]], "atoms": ["N1 0.00 0.00 0.00", "C2 1.32 0.59 -0.03", "C3 1.55 -1.74 0.07", "Co4 2.20 0.24 -1.88", "Co5 -0.35 0.20 -1.98", "C 2.28 -0.47 0.07", "C 0.15 -1.43 -0.03", "H 3.26 -0.35 0.52", "H 1.93 -2.65 0.52", "H -0.65 -2.01 0.42", "H -0.68 0.39 0.64", "H 1.42 1.57 0.42", "Co 0.89 -2.02 -1.88", "Co -1.55 0.89 -3.95", "Co -0.32 -1.23 -3.92", "Co 0.90 0.89 -3.92", "Co 3.40 2.33 -2.05", "Co 4.63 0.18 -2.04", "Co 3.35 0.89 -3.94", "Co -1.56 2.33 -2.05", "Co -2.80 0.18 -2.05", "Co 0.94 2.34 -2.01", "Co 2.11 -1.22 -3.87", "Co 3.38 -1.95 -1.99", "Co -1.56 -1.98 -2.01", "Co -2.77 4.43 -2.04", "Co 4.61 4.42 -2.05", "Co -0.32 3.03 -3.95", "Co -2.79 -1.24 -3.95", "Co 2.14 3.03 -3.95", "Co 4.59 -1.24 -3.95"]}, "run_times": ["the ground state of a slab in VASP, in PBEsol and then RPBE and then r²SCAN (74 atoms): 4,381 s on 16 vCPUs (AMD EPYC).", "a core hole of a slab in VASP, in PBEsol and then RPBE and then r²SCAN, 5 runs (74 atoms): 4,358 to 8,424 s each on 16 vCPUs (AMD EPYC, Intel Xeon)."]}